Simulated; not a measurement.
{"formula": "InGeSe", "space_group": "R-3m", "property": "point defect", "of": {"defect": "Cl on Se's site"}, "method": {"name": "HSE06 supercell at one k-point, with the atoms held where r²SCAN+rVV10 left them after a search in PBEsol, and corrected for its size", "program": "VASP 6.6.1, with our DFT code for the band gap and the permittivities, and pydefect 0.10.1 for the correction", "known_error": "Twenty donors' levels were 0.13 eV from measured ones on average, but the eight deeper than 0.1 eV were 0.3 off and the worst 1.2."}, "notes": ["Charges from +1 to −1 were calculated, in a supercell of 48 atoms whose images lie 10.6 Å apart. There, at one mean-value k-point, away from Γ, VASP relaxed eleven defect structures with PBEsol, and then, with r²SCAN+rVV10, the best at each charge that the defect held. A relaxation stops, often at its first step in the second functional, once it is predicted to gain under 4 meV more in the first or 8 meV in the second, and that gain is counted. One that runs out of steps may have up to 50 meV left. The size correction (after Kumagai and Oba) uses a static permittivity of 8.6 to 12.0 by axis, from our DFT code's perturbation theory with r²SCAN. That functional gives this crystal a direct gap of only 0.43 eV, so the permittivity is a rough one, from a coarse k-mesh that avoids the points of high symmetry.", "Only the nearest neighbours are listed, so longer bonds may be left out.", "A shallow level's depth isn't the hybrid's own, since the model takes its mass and permittivity from the study in r²SCAN."], "caution": "Some of these results are doubtful; see the notes after them.", "values": {"host_band_gap_eV": 0.75, "stable_charges": [1, 0], "transition_levels": [{"charges": "+1/0", "above_valence_band_eV": 0.74, "below_conduction_band_eV": 0.01, "kind": "shallow donor"}]}, "structure": {"cell": {"a": 4.016, "c": 35.146}, "sites": [["In", "6c", 0, 0, 0.2529], ["Ge", "6c", 0, 0, 0.1784], ["Se", "6c", 0, 0, 0.3779]], "relaxed_in": "r²SCAN+rVV10", "starting_structure": "a calculated one from the Alexandria database"}, "ground_state": {"method": "r²SCAN+rVV10", "program": "our DFT code", "energy_above_hull_meV_per_atom": 6, "magnetic_order": "none"}, "notes_on_the_results": {"notes": ["VASP then ran HSE06 on three of the defect's structures and on the perfect cell, with the atoms held. Those are the states that were stable in r²SCAN or might become so, and the hybrid hasn't tested any other charge. The valence-band top is the perfect cell's highest level, moved by r²SCAN's step from its k-point to the true top, and the gap of 0.7 eV is HSE06's by our DFT code.", "As the Fermi level rises through the gap, the defect's charge goes from +1 to 0. (+1/0) is shallow: no deeper state of its electron was found, and a hydrogen-like model with a calculated band mass of 0.086 free-electron masses binds it by roughly 0.01 eV. No negative state was found to be stable in the gap (though the crossing (+1/−1) lies only 0.26 eV inside the conduction band).", "Counting from the valence-band top, the study from r²SCAN+rVV10's energies, in the same gap, has (+1/0) shallow, about 0.01 eV from the conduction-band bottom by a hydrogen-like model.", "At a charge of +1, it has 3 In at 2.70 Å, where Se had 3 In at 2.64 Å, and lies 0.4 Å off the site.", "In HSE06 some of the charge is in a band at a charge of 0, so that state is left out.", "These further numbers aren't settled. A state at a charge of 0 isn't counted, since some of the charge is in a band. If it is counted, then by HSE06's own states, at +1, 0 and −1, (+1/0) lies 0.57 eV inside the conduction band. The energy of so spread an electron depends on the cell. At its one k-point, the perfect crystal's lowest empty level lies 0.87 eV above the conduction-band bottom, and the electron gains up to 0.10 eV by exchange with itself.", "The remaining notes are on the crystal's structure and ground state.", "In r²SCAN+rVV10, a gap as narrow as this crystal's is often half the real one, or less."]}, "run_times": {"this_property": ["Our DFT code, r²SCAN single point, 2 runs (6 atoms): 4 s (100 k-points) and 13 s (338 k-points) on 4 vCPUs.", "Our DFT code, r²SCAN single point with band energies, 3 runs (6 atoms): from 6 s (98 k-points, bands at 4 k-points) to 8 s (169 k-points, bands at 88 k-points) on 4 vCPUs, summing to 21 s.", "Our DFT code, HSE06 single point (6 atoms, 98 k-points): 21 s on 16 vCPUs (AMD EPYC).", "Our DFT code, r²SCAN DFPT permittivity and Born charges with their ground state (6 atoms, 64 k-points): 5.1 min on 4 vCPUs (AMD EPYC).", "Our DFT code, r²SCAN DFPT Γ-point phonons with their ground state (6 atoms, 64 k-points): 9.5 min on 4 vCPUs (AMD EPYC).", "pydefect, finite-size charge corrections, 12 runs: 2 to 3 s each on 4 vCPUs (Intel Xeon), summing to 26 s.", "Its runs, timed or not, include those on the perfect crystal, and the semilocal search for the defect's structures."]}}